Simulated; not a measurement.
{"formula": "Cr3Ir", "space_group": "Pm-3n", "property": "vacancy", "of": {"defect": "Cr vacancy", "charge": 0}, "method": {"name": "r²SCAN supercell, relaxed in a fixed cell", "program": "dft", "known_error": "In 25 pure metals the vacancy's energy was 0.3 eV from the measured one on average and up to 1.1 eV off; no alloy or metallic compound was checked, and of magnetic compounds only two oxides, whose O vacancies were 0.3 and 0.9 eV too high."}, "notes": ["It is in an antiferromagnetic supercell of 64 atoms that repeats every 9.4 Å.", "The values leave out spin–orbit coupling.", "The remaining notes are on the crystal's structure and ground state.", "A real form can lie above another if it is made at high pressure or temperature. DFT can also misrank two forms, as r²SCAN puts rutile above anatase, and hcp Co above bcc.", "r²SCAN puts the magnetic metals Cr, Fe and Co too low in energy beside many of their compounds, so one that has been made can seem unstable, most of all where that element is among its competing phases.", "r²SCAN can give a metal moments that are too large, or that the real one lacks, and can choose the wrong order."], "caution": "Some of these results are doubtful; see the notes after them.", "values": {"formation_energy_with_its_atom_put_in_its_element_eV": 2.21, "the_same_with_no_atom_moved_eV": 2.42, "element_as": "antiferromagnetic bcc Cr (space group Im-3m)", "change_of_net_moment_muB": 1.1}, "structure": {"cell": {"a": 4.716}, "sites": [["Cr", "6c", 0.25, 0, 0.5], ["Ir", "2a", 0, 0, 0]], "relaxed_in": "r²SCAN", "starting_structure": "a measured one from the Crystallography Open Database"}, "ground_state": {"method": "r²SCAN", "program": "dft", "energy_above_hull_meV_per_atom": 89, "magnetic_order": "antiferromagnetic"}, "notes_on_the_results": {"notes": ["Relaxing moves the nearest atoms: 2 Cr by 0.13 Å inwards on average; 4 Ir by 0.04 Å inwards on average.", "A learned potential (PET-OMat) gave DFT its first guess, and found no other low minimum by pushing the atoms around this vacancy.", "The crystal lies above a mixture that has elemental Cr, so Cr's chemical potential in it may be above the element's, which would raise the energy by as much.", "The remaining notes are on the crystal's structure and ground state.", "Another structure of this formula, one built by analogy with a form of Mn₃Ir, in space group Cmcm, lies 7 meV per atom below the crystal.", "In its magnetic order, a distortion strains the crystal by up to 1.2%, which is averaged out in the structure that is given."]}, "run_times": {"this_property": ["The learned potential PET-OMat, relaxations of a supercell with a vacancy (63 atoms, 1 defect position): 20 s on 16 vCPUs (Intel Xeon).", "r²SCAN relaxation in a fixed cell, 2 runs (3×3×3 k-mesh, spin-polarised): 3.1 min (64 atoms, 4 steps) and 6.2 min (63 atoms, 5 steps) on 16 vCPUs.", "r²SCAN single point, 2 runs (spin-polarised): 22 s (8 atoms, 1,568 k-points) and 2.4 min (63 atoms, 3×3×3 k-mesh) on 16 vCPUs (AMD EPYC).", "r²SCAN single point (8 atoms, 6×6×6 k-mesh, spin-polarised): 17 s on 4 vCPUs (AMD EPYC).", "r²SCAN single point (63 atoms, 196 k-points, spin-polarised): 5.7 min on 32 vCPUs (AMD EPYC).", "Together these used 6.3 vCPU-hours.", "Its runs, timed or not, include those on the perfect crystal, but not any shared ones behind its element's energy."]}}